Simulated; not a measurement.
{"formula": "SnS2", "space_group": "R-3m", "property": "band gap", "method": {"name": "HSE06, without phonons or spin–orbit coupling, but for the values that name the coupling", "program": "dft", "known_error": "In our tests on 150 semiconductors to which it gave 1 to 4 eV, HSE06 missed the measured gap by 0.3 eV on average, and was up to about 1 eV too narrow in ionic ones."}, "notes": ["HSE06's band edges were sought on its k-mesh, at points where the ground state's bands lie at or near their edges, and where its own levels pointed to a narrower gap. So a place that symmetry doesn't fix is usually taken from those bands, and is only rough.", "The change that spin–orbit coupling makes to the gap is from HSE06 made self-consistent with it.", "Coordinates of k are in the reciprocal axes of the conventional cell.", "The remaining notes are on the crystal's structure and ground state.", "A crystal with this formula and space group has been made, but this one began from another, predicted structure, and needn't have the same arrangement of atoms."], "values": {"band_gap_eV": 1.96, "gap_type": "indirect", "valence_top_at": "near k = (0.16, 0.16, 0)", "conduction_bottom_at": "zone-boundary point k = (0, 0.5, 1)", "least_direct_gap_eV": 2.18, "least_direct_gap_at": "zone-boundary point k = (0, 0.5, 1)", "band_gap_with_spin_orbit_eV": 1.96, "least_direct_gap_with_spin_orbit_eV": 2.18}, "measured": ["Measured on SnS2 (CdI2 type, P-3m1): band gap 2.22 eV (single crystal, 300 K, indirect, allowed transitions, optical absorption).", "Measured on SnS2 (2H, P-3m1): band gap 2.2 eV (indirect).", "Measured on SnS2 (berndtite, P-3m1): band gap 2.1 eV.", "Measured on SnS2 (CdI2 type (C6), P-3m1): smallest direct gap 2.88 eV (direct transition, optical absorption).", "Measured on SnS2 (P-3m1): smallest direct gap 2.88 eV (optical measurement)."], "structure": {"cell": {"a": 3.661, "c": 18.062}, "sites": [["Sn", "3a", 0, 0, 0], ["S", "6c", 0, 0, 0.2524]], "relaxed_in": "r²SCAN+rVV10", "starting_structure": "a calculated one from the Open Quantum Materials Database"}, "ground_state": {"method": "r²SCAN+rVV10", "program": "dft", "energy_above_hull_meV_per_atom": 0, "band_gap_eV": 1.37, "band_gap_with_spin_orbit_eV": 1.37, "magnetic_order": "none"}, "run_times": {"this_property": ["HSE06 single point with band energies, 2 runs (3 atoms, bands at 2 k-points): 7 s (50 k-points) and 11 s (256 k-points) on 16 vCPUs (AMD EPYC).", "HSE06+SOC single point with band energies (3 atoms, 50 k-points, bands at 2 k-points): 15 s on 16 vCPUs (AMD EPYC).", "Together these used 8.8 vCPU-minutes."]}}